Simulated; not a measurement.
{"formula": "SrCaAgIn", "space_group": "F-43m", "property": "orbital make-up of the electronic states", "method": {"name": "r²SCAN, with Löwdin's projections of the states", "program": "our DFT code", "known_error": "In our tests on 61 crystals, our DFT code and VASP agreed within 0.05 eV on a centre and 1 point on a share nine times in ten, but another choice of orbitals often changes a share by 10 to 60% of itself, and typically moves a centre by 0.1 eV, or by 0.3 for an early metal's d and 0.7 for a metal's p."}, "notes": ["Our DFT code projects the states on free atoms' orbitals, made orthogonal by Löwdin's method, and our own script averages over energy, so counts and shares are approximate.", "A shell's centre is the mean energy of the middle 80% of its filled states, over all its element's atoms, and its marks are the means around their 10% and 90% points. Its count includes its share of the bonds, so a formally empty shell has one too.", "Energies are from the Fermi level, and states are counted down to −12 eV, or −17 for In 5s and In 5p. A shell may have gaps between its marks, so its centre is a mean and needn't be a level. Weight in a distant band can pull a mark far out, and the centre too.", "Densities of states are of both spins, and are converged to about 5%, except beside narrow peaks and in dips. Those at the Fermi level are averaged over about 0.1 eV, so beside a steep edge they take in its tail.", "The rest of the states lies in shells that aren't named, such as most elements' outer s, or in no orbital, as between the atoms. Most metals' empty p shells aren't projected on, so their neighbours' counts and shares take in part of that weight.", "The empty d shells of Sr and Ca are projected on for the shares, and not for the counts.", "The d shells of Sr and Ca are wide enough to take in part of the neighbours' states, so their weight at the Fermi level can be too high.", "These states are calculated without spin–orbit coupling, which would split In 5p."], "values": {"filled_shells": {"Ag 4d": {"electrons_per_atom": 9.9, "centre_eV": -4.52, "lower_mark_eV": -4.6, "upper_mark_eV": -4.3}, "In 5s": {"electrons_per_atom": 1.6, "centre_eV": -5.18, "lower_mark_eV": -5.9, "upper_mark_eV": -2.8}, "In 5p": {"electrons_per_atom": 3.3, "centre_eV": -1.02, "lower_mark_eV": -3.0, "upper_mark_eV": -0.2}}, "states_at_the_fermi_level_per_eV_per_atom": 0.69, "mean_states_per_eV_per_atom_in_ranges_from_the_fermi_level": {"−1.5 to 0 eV": 0.6, "−0.3 to 0 eV": 0.71, "0 to 0.3 eV": 0.58, "0 to 1.5 eV": 0.41}, "shares_at_the_fermi_level_percent": {"In 5p": 49, "Sr 4d": 23, "Ca 3d": 15, "Ag 4d": 3, "the rest": 10}, "states_at_the_fermi_level_per_eV_per_atom_of_its_element": {"Sr 4d": 0.63, "Ca 3d": 0.41, "Ag 4d": 0.071, "In 5s": 0.013, "In 5p": 1.37}}, "structure": {"cell": {"a": 7.769}, "sites": [["Sr", "4a", 0, 0, 0], ["Ca", "4b", 0.5, 0.5, 0.5], ["Ag", "4c", 0.25, 0.25, 0.25], ["In", "4d", 0.75, 0.75, 0.75]], "relaxed_in": "r²SCAN", "starting_structure": "a calculated one from the Alexandria database"}, "ground_state": {"method": "r²SCAN", "program": "our DFT code", "energy_above_hull_meV_per_atom": 65, "magnetic_order": "none"}, "notes_on_the_results": {"notes": ["Within 1.5 eV of the Fermi level the density of states, per eV and atom and averaged over about 0.1 eV, is highest (0.96) at −0.60 eV. It stays above half of that from −0.88 to +0.23 eV. Within 1.5 eV of the Fermi level it is lowest (0.17) at +1.00 eV."]}, "run_times": {"this_property": ["Our DFT code, r²SCAN single point with density of states, 2 runs (4 atoms, 8×8×8 k-mesh, 15×15×15 k-mesh for the density of states): 18 to 32 s each on 4 vCPUs (AMD EPYC).", "Of these, the runs added for the analysis of the shells (methods run: r²SCAN) used 2.1 vCPU-minutes.", "Of these, the runs added for the analysis of the Fermi level (methods run: r²SCAN) used 72 vCPU-seconds.", "A calculation may also rest on runs that weren't added for it."]}}